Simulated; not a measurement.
{"formula": "Ho2Ge2O7", "space_group": "P4_12_12", "property": "dielectric response", "method": {"name": "r²SCAN perturbation theory, at 0 K", "program": "our DFT code", "known_error": "In our tests against measurements, in r²SCAN, electronic permittivities of main-group and closed-shell compounds were typically 4% too high (65 crystals), and static ones under 20 were 4% off (85, mostly measured at room temperature); in oxides with 4f in the core, three electronic ones were within 7% and four static ones under 30 were 1 to 22% off."}, "notes": ["The indices and the reflectance, at normal incidence, hold well below the gap and above the vibrations, and the polarisability is by Clausius and Mossotti's relation. A single permittivity is a mean over directions, and the single index and the reflectance follow from the mean electronic permittivity. The principal indices are listed lowest first, and the birefringence is their spread.", "Tensors have x along a and y in the plane of a and b, and a Born tensor is that of the atom at its site's listed position, with a row for each direction of the field. An element's sites are numbered in the structure's order.", "The listed frequencies are harmonic, at Γ and transverse, with each degenerate set given once. Stability away from Γ wasn't calculated.", "The static permittivity is for a cell that keeps its shape, so it leaves out any part from a piezoelectric strain.", "The remaining notes are on the crystal's structure and ground state.", "A real form can lie above another if it is made at high pressure or temperature. DFT can also misrank two forms, as r²SCAN puts rutile above anatase, and hcp Co above bcc.", "Ho is calculated as trivalent, with its 4f electrons held in the core, so their moment and levels are left out. Its PAW file is pslibrary's, regenerated with an added f projector that was set by agreement with VASP.", "The gap in r²SCAN is usually too narrow, but the 4f levels that are left out, above all Pr's and Tb's, can really lie inside a wide gap, and make the real one narrower still."], "structure": {"cell": {"a": 6.778, "c": 12.351}, "sites": [["Ho", "8b", 0.1259, 0.3538, 0.1146], ["Ge", "8b", 0.1001, 0.1518, 0.631], ["O", "4a", 0.804, 0.804, 0], ["O", "8b", 0.0329, 0.0774, 0.8726], ["O", "8b", 0.0639, 0.6622, 0.1788], ["O", "8b", 0.1431, 0.3176, 0.2945]], "relaxed_in": "r²SCAN", "starting_structure": "a calculated one from the Materials Project"}, "values": {"static_permittivity": 10.7, "electronic_permittivity": 3.5, "ionic_permittivity": 7.17, "refractive_index": 1.87, "principal_refractive_indices": [1.864, 1.876, 1.876], "birefringence": 0.012, "reflectance_below_the_gap": 0.092, "electronic_polarisability_Å3_per_formula_unit": 15.4, "static_permittivity_tensor": [[10.1, 0, 0], [0, 10.1, 0], [0, 0, 11.8]], "electronic_permittivity_tensor": [[3.52, 0, 0], [0, 3.52, 0], [0, 0, 3.47]], "born_charges_e": [{"site": "Ho", "mean": 3.84, "tensor": [[3.74, 0.24, 0.11], [0.05, 4.04, -0.12], [0.04, -0.03, 3.75]]}, {"site": "Ge", "mean": 3.43, "tensor": [[3.71, 0.04, -0.01], [-0.05, 2.97, 0.28], [-0.24, 0.03, 3.61]]}, {"site": "O1", "mean": -1.9, "tensor": [[-1.31, -0.08, -0.21], [-0.08, -1.31, 0.21], [-0.21, 0.21, -3.08]]}, {"site": "O2", "mean": -2.06, "tensor": [[-2.69, -0.34, -0.17], [-0.19, -2.08, 0.03], [-0.06, 0.07, -1.4]]}, {"site": "O3", "mean": -2.15, "tensor": [[-1.94, 0.29, -0.22], [0.47, -2.54, 0.1], [-0.24, 0.14, -1.98]]}, {"site": "O4", "mean": -2.12, "tensor": [[-1.18, 0.04, -0.03], [0.05, -2.73, 0.29], [-0.02, 0.29, -2.44]]}], "infrared_active_frequencies_cm-1": [57, 78, 95, 107, 113, 119, 130, 136, 140, 148, 154, 167, 173, 189, 202, 204, 231, 235, 245, 250, 264, 276, 282, 291, 315, 348, 350, 379, 389, 402, 425, 426, 452, 458, 478, 480, 529, 680, 706, 707, 762, 770, 800, 810, 829, 849, 873, 892], "permittivity_that_each_adds": [0.02, 0.18, 0.0, 0.0, 0.03, 0.27, 0.12, 0.0, 0.4, 0.04, 0.17, 0.28, 0.03, 0.6, 1.02, 0.01, 0.45, 0.0, 0.11, 0.11, 0.06, 0.06, 0.67, 0.01, 0.16, 0.09, 0.37, 0.35, 0.01, 0.19, 0.05, 0.0, 0.07, 0.15, 0.0, 0.14, 0.17, 0.43, 0.09, 0.0, 0.07, 0.0, 0.05, 0.02, 0.0, 0.08, 0.03, 0.0], "other_optical_frequencies_cm-1": [58, 67, 67, 92, 103, 117, 118, 119, 144, 156, 165, 166, 177, 189, 198, 200, 216, 229, 232, 237, 254, 261, 265, 290, 296, 308, 328, 359, 366, 377, 386, 435, 438, 446, 449, 483, 508, 520, 534, 671, 679, 704, 746, 784, 791, 826, 832, 847, 880], "highest_polar_longitudinal_frequency_cm-1": 901}, "ground_state": {"method": "r²SCAN", "program": "our DFT code", "energy_above_hull_meV_per_atom": 12, "magnetic_order_without_4f_moments": "none"}, "notes_on_the_results": {"notes": ["Of the 7.17 that the ions add to the mean permittivity, 1.02 comes from the vibration at 202 cm⁻¹ (kinetic energy 83% O and 11% Ho), 0.67 from that at 282 cm⁻¹ (77% O, 12% Ge and 11% Ho) and 0.60 from that at 189 cm⁻¹ (37% Ge, 34% O and 29% Ho). The lowest vibration that adds 0.1 or more is at 78 cm⁻¹ (66% Ho, 19% Ge and 15% O), and adds 0.18. The polar vibrations' mean frequency, weighted by what each adds and taken over inverse squares, is 202 cm⁻¹.", "The lowest optical vibration's kinetic energy is 67% Ho, 18% Ge and 15% O, and the highest one's 94% O.", "The remaining notes are on the crystal's structure and ground state.", "The crystal lies 12 meV per atom above another structure of this formula, one from the Materials Project in space group Fd-3m."]}, "run_times": {"this_property": ["Our DFT code, r²SCAN DFPT Γ-point phonons, permittivity and Born charges with their ground state (44 atoms, 16 k-points, 72-point k-mesh for the field's response in a reduced basis): 37 min on 16 vCPUs (Intel Xeon)."]}}